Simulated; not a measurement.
{"formula": "CsAsCl6", "space_group": "C2/c", "property": "refractive index and optical absorption", "method": {"name": "r²SCAN+rVV10 by independent particles, moved to HSE06's gap, without excitons, local fields, phonons or spin–orbit coupling", "program": "dft", "known_error": "In our tests on 54 crystals with direct gaps over 1.2 eV, it missed the refractive index measured below the gap by 3% on average, while Abbe numbers were about a quarter too high, and absorption near the edge was often only half the measured."}, "notes": ["The onsets share the error of HSE06's gap. In our tests on 150 semiconductors to which it gave 1 to 4 eV, HSE06 missed the measured gap by 0.3 eV on average, and was up to about 1 eV too narrow in ionic ones.", "The remaining notes are on the crystal's structure and ground state.", "The gap of a halide in r²SCAN+rVV10 is typically 25 to 35% too narrow, by our tests."], "structure": {"cell": {"a": 11.855, "b": 6.292, "c": 12.053, "beta": 103.09}, "sites": [["Cs", "4e", 0, 0.1296, 0.25], ["As", "4c", 0.25, 0.25, 0], ["Cl", "8f", 0.0771, 0.3679, 0.8953], ["Cl", "8f", 0.1616, 0.0451, 0.5449], ["Cl", "8f", 0.2157, 0.4189, 0.1556]], "relaxed_in": "r²SCAN+rVV10", "starting_structure": "a calculated one from the Open Quantum Materials Database"}, "values": {"refractive_index_at_long_wavelengths": 1.88, "electronic_permittivity": 3.54, "refractive_index_at_589_nm": 1.97, "refractive_index_at_589_nm_by_polarisation": {"at 25° from c": 1.96, "along b": 1.96, "at 38° from a": 1.98}, "birefringence_at_long_wavelengths": 0.015, "birefringence_at_589_nm": 0.028, "abbe_number": null, "onset_of_direct_absorption_at_1_per_μm_eV": 2.78, "onset_above_band_gap_eV": 0.21, "onset_of_direct_absorption_at_10_per_μm_eV": 3.03, "direct_absorption_at_589_nm_per_μm": 0, "efficiency_of_an_ideal_solar_cell_0.5_μm_thick_by_direct_absorption_percent": 7.2}, "ground_state": {"method": "r²SCAN+rVV10", "program": "dft", "energy_above_hull_meV_per_atom": 0, "magnetic_order": "none"}, "notes_on_the_results": {"notes": ["Every transition is moved up by 0.96 eV, which makes the least direct gap 2.57 eV, as in HSE06. That is also its band gap.", "The transition across r²SCAN+rVV10's least direct gap, at Γ, is forbidden or nearly so: its Kane energy 2|p|²/m is under 0.01 eV. No transition at that point up to 3.0 eV higher has a mean Kane energy of 1 eV.", "The polarisations' onsets lie close together: their spread, from where one reaches 1 per μm to where all do, is 0.06 eV.", "Up to 10 eV, the mean ε₂, smoothed by 0.1 eV, has peaks of 2.0 at 3.5 eV, 0.31 at 5.1 eV, 8.5 at 7.4 eV and 5.9 at 8.6 eV.", "The mean index rises by 0.1081 from 656 to 486 nm, for an Abbe number of 8.9, which doesn't count, since the crystal absorbs at or near those wavelengths.", "Sunlight (AM1.5G) offers 5.4 mA/cm² above the band gap of 2.57 eV, of which a film 500 nm thick on a mirror, with no reflection at its front, absorbs 3.5. With only the radiative loss of a perfect absorber with that gap, a film's efficiency would be 7.2%."]}, "run_times": {"this_property": ["HSE06 single point with band energies (16 atoms, 24 k-points, bands at 3 k-points): 29 s on 16 vCPUs (Intel Xeon).", "r²SCAN+rVV10 single point with independent-particle optics (16 atoms, 50 k-points, 145 bands, k·p interpolation between the k-points): 1.8 min on 4 vCPUs (Intel Xeon).", "r²SCAN+rVV10 single point with independent-particle optics (16 atoms, 50 k-points, 1 k-point for the optics, 30 empty bands): 39 s on 16 vCPUs (Intel Xeon).", "Together these used 25 vCPU-minutes."]}}